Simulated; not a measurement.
{"material": "P6/mmm TiB₂(10-11) on I4/mcm CuAl₂(110)", "family": "joints between two conductors", "design": {"substrate": "CuAl2", "film": "TiB2", "fit": 1}, "method": "One abrupt interface between two stoichiometric slabs in vacuum, at 0 K, with the film strained to the substrate. Indices are on the axes of each space group's standard setting. Each crystal was relaxed beforehand in r²SCAN+rVV10 in VASP. The learned potential PET-MAD ranked its faces and endings, and with D3 chose the arrangement, and but for magnetic metals and some other magnets set the film's thinning and inner displacements and each slab's far face, which DFT holds as they are. r²SCAN+rVV10 in our DFT code (PAW, 480 eV, dipole correction) relaxed up to 6 Å on each side of the interface, and the same atoms of each slab alone, for up to three pairs of endings. The values are those of the pair with the highest work of separation less the cost of its two cuts, which is the potential's less what the bare slabs gain in DFT.", "check_against_measurements": {"summary": "The works were compared with published values for 30 pairs. The 6 pairs of solid elements, whose values rest on estimated surface energies, were 0.27 J/m² off (root mean square), but the 24 of a metal on a carbide, nitride or boride, mostly measured as liquid drops and then raised by 28% (the median by which the solid metals' calculated surface energies exceed their liquids' measured surface tensions), were 1.3 J/m² too high on average, and their differences hardly beat predicting none (1.15 against 1.26 J/m²). The work functions of 41 faces, nearly all of elements, were 0.31 eV off, and 0.11 eV too low on average. Works between other compounds, and the distance, are unchecked. About a fifth of the library was added after this comparison: most of its magnets, ordered alloys and semimetals, every crystal of over 24 atoms, and those with Pr, Nd or a noble gas.", "properties": {"work of separation": {"bar": "missed, with an error in a change of 1.18 J/m², against a bar of 0.45 and 1.44 for predicting no change", "least_change_taken_as_resolved": "1.45 J/m²"}, "contact potential": {"bar": "missed, with an error in a change of 0.41 eV, against a bar of 0.30 and 0.82 for predicting no change", "least_change_taken_as_resolved": "0.45 eV"}}}, "warnings": ["Nothing tests how far the two crystals would react in time, or whether this interface could be grown. Other faces, endings or oxygen contents can give very different values."], "substrate": {"formula": "CuAl2", "space_group": "I4/mcm", "lattice_lengths_A": [5.99, 5.99, 4.791], "face": "(110)", "cells_in_the_ending": 1, "outer_planes_before_relaxing": "Al₂, Al at 1.3 Å, Cu₂ at 2.1 Å, Al at 2.9 Å", "on_the_relaxed_bare_face": "each element's outermost atom lies at a depth of 0.0 Å for Al and 2.2 Å for Cu", "bare_work_function_eV": 4.49}, "film": {"formula": "TiB2", "space_group": "P6/mmm", "lattice_lengths_A": [3.026, 3.026, 3.219], "face": "(10-11)", "cells_in_the_ending": 1, "outer_planes_before_relaxing": "B, Ti at 0.3 Å, B at 0.7 Å, B at 2.0 Å", "on_the_relaxed_bare_face": "each element's outermost atom lies at a depth of 0.0 Å for B and 0.3 Å for Ti", "note": "The lattice lengths are the unstrained crystal's, and the bare levels the strained film's.", "bare_work_function_eV": 4.61}, "fit": "5 cells of TiB₂(10-11) on 3 of CuAl₂(110), with [4-51-3] along [1-13], in 60.9 Å² and 144 atoms; the film is strained by +0.7% and −3.7% in the plane and +0.5% along its normal", "values": {"work_of_separation_J_per_m2": 2.77, "shortest_distance_across_A": 2.12, "contact_potential_eV": 0.12}, "standard_errors": {"work_of_separation_J_per_m2": 0.03, "contact_potential_eV": 0.05}, "definitions": {"work_of_separation_J_per_m2": "The energy to part the interface into two relaxed slabs, with the film still strained.", "shortest_distance_across_A": "The shortest distance between an atom of the substrate and one of the film.", "contact_potential_eV": "The film's work function less the substrate's, on the bare faces that join.", "standard_errors": "Rough allowances for tied endings, a field in a slab, charge in r²SCAN's bands or a semimetal's gap on the k-mesh. They aren't statistical, and leave out the method's own error."}, "search": ["the learned potential PET-MAD, with D3's dispersion, relaxed 32 placings of 2 pairs of endings, and has a work of separation of 3.40 J/m² for this one", "CuAl₂ ends, before relaxing and in one cell of its face, in Al₂, Al at 1.3 Å, Cu₂ at 2.1 Å, Al at 2.9 Å", "TiB₂ ends, before relaxing and in one cell of its face, in B, Ti at 0.3 Å, B at 0.7 Å, B at 2.0 Å"], "other_endings": ["in the same DFT with CuAl₂ ending in Al, Cu₂ at 0.8 Å, Al at 1.5 Å, Al₂ at 2.9 Å, which ranks 0.03 J/m² behind: contact potential +0.21 eV and work of separation 2.72 J/m², with a bare work function of 4.40 eV for CuAl₂ and B–Al nearest across (its joined cell's furthest atom, of Al, moved 0.61 Å)", "another pair of endings ties with the first, in this ranking or in the potential's alone, so its values could have come first"], "bonding": "shortest distance across 2.12 Å (B–Al, the film's atom first); contacts within 1.17 times their covalent radii and 0.7 Å of both atoms' shortest: B–Al 23.0 per nm² at 2.12–2.33 Å, Ti–Al 13.1 per nm² at 2.65–3.28 Å", "structure": {"cell_A": [[7.187, 4.236, 0.0], [-7.187, 4.236, 0.0], [0.0, 0.0, 38.4]], "symbols": "Al Cu Cu Al Al Al Al Cu Cu Al Al Al Al Cu Cu Al Al Al Al Cu Cu Al Al Al Al Cu Cu Al Al Al Al Cu Cu Al Al Al Al Cu Cu Al Al Al Al Cu Cu Al Al Al Al Cu Cu Al Al Al B Ti B B Ti B B Ti B B Ti B B Ti B B Ti B B Ti B B Ti B B Ti B B Ti B B Ti B B Ti B B Ti B B Ti B B Ti B B Ti B B Ti B B Ti B B Ti B B Ti B B Ti B B Ti B B Ti B B Ti B B Ti B B Ti B B Ti B B Ti B B Ti B B Ti B", "substrate_atoms": 54, "positions_from_the_learned_potential_A": [[2.39, 6.36, 7.54], [-5.99, 4.24, 7.98], [-3.59, 4.24, 7.97], [-0.0, 6.35, 8.69], [-4.79, 3.49, 10.08], [2.39, 4.99, 10.08], [0.0, 6.35, 11.41], [-3.59, 4.24, 12.17], [-5.99, 4.24, 12.17], [2.4, 6.35, 12.94], [0.02, 7.69, 14.3], [-0.0, 4.99, 14.31], [2.35, 6.45, 15.62], [-5.98, 4.28, 16.64], [-3.56, 4.27, 16.36], [0.03, 6.34, 17.11], [-4.05, 3.56, 18.57], [1.99, 5.15, 18.58], [-2.4, 6.36, 7.54], [3.59, 4.24, 7.98], [5.99, 4.24, 7.97], [2.4, 2.12, 8.69], [4.79, 3.49, 10.08], [-2.4, 4.99, 10.08], [2.4, 2.12, 11.41], [5.99, 4.24, 12.17], [3.59, 4.24, 12.17], [-2.4, 6.35, 12.94], [2.31, 3.35, 14.2], [-4.82, 4.92, 14.3], [-2.33, 6.32, 15.6], [3.54, 4.3, 16.02], [5.96, 4.23, 16.33], [2.52, 2.13, 17.13], [4.22, 3.88, 18.18], [-2.22, 5.65, 18.51], [-0.0, 2.12, 7.54], [-1.2, 4.24, 7.98], [1.2, 4.24, 7.97], [-2.4, 2.12, 8.69], [-0.0, 3.49, 10.08], [-0.0, 0.75, 10.08], [-2.4, 2.12, 11.41], [1.2, 4.24, 12.17], [-1.2, 4.24, 12.17], [0.0, 2.12, 12.94], [-2.36, 3.56, 14.31], [4.86, 5.11, 14.18], [0.01, 2.11, 15.65], [-1.17, 4.17, 16.69], [1.2, 4.23, 16.39], [-2.4, 2.06, 17.13], [0.37, 2.82, 18.5], [6.74, 4.3, 18.6], [2.77, 6.4, 30.86], [3.5, 4.27, 30.54], [1.5, 5.45, 30.36], [0.57, 6.0, 28.9], [2.84, 6.35, 28.54], [0.8, 7.55, 28.22], [2.73, 4.72, 26.85], [0.7, 5.92, 26.52], [2.97, 6.27, 26.18], [2.02, 6.84, 24.82], [2.86, 4.65, 24.48], [0.81, 5.85, 24.15], [4.18, 5.56, 22.79], [2.14, 6.76, 22.47], [2.98, 4.57, 22.11], [1.98, 5.16, 20.8], [4.27, 5.52, 20.35], [2.2, 6.71, 20.15], [1.33, 3.86, 30.86], [2.07, 1.73, 30.54], [0.06, 2.91, 30.36], [-0.87, 3.46, 28.9], [1.4, 3.81, 28.54], [-0.64, 5.01, 28.22], [1.3, 2.18, 26.85], [-0.74, 3.38, 26.52], [1.53, 3.73, 26.18], [0.58, 4.3, 24.82], [1.42, 2.11, 24.49], [-0.62, 3.31, 24.15], [2.74, 3.03, 22.79], [0.7, 4.22, 22.46], [1.54, 2.04, 22.13], [0.57, 2.62, 20.78], [2.84, 2.96, 20.35], [0.77, 4.18, 20.15], [-1.54, 7.25, 30.86], [-0.81, 5.12, 30.54], [-2.81, 6.29, 30.36], [3.44, 2.61, 28.9], [-1.47, 7.2, 28.54], [3.68, 4.16, 28.22], [-1.58, 5.57, 26.85], [3.57, 2.53, 26.52], [-1.34, 7.12, 26.18], [4.89, 3.45, 24.82], [-1.46, 5.5, 24.48], [3.69, 2.46, 24.15], [-0.14, 6.41, 22.79], [5.01, 3.38, 22.44], [-1.35, 5.43, 22.12], [-2.3, 5.98, 20.74], [-0.03, 6.34, 20.4], [5.15, 3.3, 20.03], [-0.11, 1.32, 30.86], [0.63, 7.66, 30.54], [5.81, 4.6, 30.36], [4.88, 5.15, 28.9], [-0.04, 1.27, 28.54], [-2.07, 2.47, 28.22], [-0.14, 8.11, 26.85], [5.01, 5.07, 26.52], [0.09, 1.19, 26.18], [-0.86, 1.75, 24.82], [-0.02, 8.04, 24.49], [5.13, 5.0, 24.15], [-5.89, 4.72, 22.8], [-0.74, 1.69, 22.45], [0.09, 7.97, 22.13], [6.33, 4.31, 20.76], [-5.77, 4.68, 20.48], [-0.63, 1.65, 20.08], [-2.98, 4.7, 30.86], [-2.25, 2.58, 30.54], [-4.25, 3.75, 30.36], [-5.18, 4.3, 28.9], [-2.91, 4.66, 28.54], [2.24, 1.62, 28.22], [-3.01, 3.03, 26.85], [-5.05, 4.23, 26.52], [-2.78, 4.58, 26.18], [-3.73, 5.14, 24.82], [-2.89, 2.95, 24.49], [-4.93, 4.16, 24.15], [-1.58, 3.87, 22.79], [-3.61, 5.07, 22.45], [-2.78, 2.87, 22.13], [-3.75, 3.44, 20.79], [-1.48, 3.79, 20.44], [-3.53, 4.99, 20.12]], "relaxed_positions_A": [[2.39, 6.36, 7.54], [-5.99, 4.24, 7.98], [-3.59, 4.24, 7.97], [-0.0, 6.35, 8.69], [-4.79, 3.49, 10.08], [2.39, 4.99, 10.08], [0.0, 6.35, 11.41], [-3.59, 4.24, 12.17], [-5.99, 4.24, 12.17], [2.4, 6.35, 12.94], [0.01, 7.69, 14.33], [0.01, 4.97, 14.33], [2.4, 6.42, 15.63], [-5.98, 4.25, 16.57], [-3.57, 4.26, 16.38], [0.05, 6.31, 17.12], [-4.19, 3.61, 18.6], [2.02, 5.14, 18.63], [-2.4, 6.36, 7.54], [3.59, 4.24, 7.98], [5.99, 4.24, 7.97], [2.4, 2.12, 8.69], [4.79, 3.49, 10.08], [-2.4, 4.99, 10.08], [2.4, 2.12, 11.41], [5.99, 4.24, 12.17], [3.59, 4.24, 12.17], [-2.4, 6.35, 12.94], [2.34, 3.38, 14.22], [-4.82, 4.94, 14.3], [-2.37, 6.35, 15.66], [3.55, 4.3, 16.07], [5.95, 4.26, 16.37], [2.51, 2.1, 17.3], [4.25, 3.85, 18.24], [-2.12, 5.62, 18.57], [-0.0, 2.12, 7.54], [-1.2, 4.24, 7.98], [1.2, 4.24, 7.97], [-2.4, 2.12, 8.69], [-0.0, 3.49, 10.08], [-0.0, 0.75, 10.08], [-2.4, 2.12, 11.41], [1.2, 4.24, 12.17], [-1.2, 4.24, 12.17], [0.0, 2.12, 12.94], [-2.37, 3.54, 14.32], [4.84, 5.1, 14.2], [0.02, 2.1, 15.66], [-1.18, 4.17, 16.63], [1.22, 4.19, 16.42], [-2.39, 2.09, 17.28], [0.29, 2.88, 18.53], [6.84, 4.23, 18.64], [2.74, 6.42, 30.94], [3.48, 4.3, 30.62], [1.47, 5.47, 30.44], [0.54, 6.02, 28.98], [2.81, 6.38, 28.62], [0.77, 7.58, 28.3], [2.71, 4.75, 26.93], [0.67, 5.95, 26.6], [2.94, 6.3, 26.26], [1.99, 6.86, 24.9], [2.83, 4.67, 24.56], [0.78, 5.87, 24.23], [4.17, 5.57, 22.85], [2.12, 6.78, 22.52], [2.97, 4.59, 22.17], [2.0, 5.16, 20.84], [4.27, 5.51, 20.45], [2.2, 6.72, 20.21], [1.3, 3.88, 30.94], [2.04, 1.76, 30.62], [0.03, 2.93, 30.44], [-0.9, 3.48, 28.98], [1.37, 3.84, 28.62], [-0.66, 5.04, 28.3], [1.27, 2.2, 26.93], [-0.77, 3.41, 26.6], [1.5, 3.76, 26.26], [0.55, 4.32, 24.9], [1.39, 2.13, 24.56], [-0.65, 3.33, 24.22], [2.73, 3.04, 22.85], [0.69, 4.24, 22.52], [1.52, 2.06, 22.19], [0.58, 2.62, 20.83], [2.85, 2.96, 20.44], [0.77, 4.18, 20.2], [-1.57, 7.27, 30.94], [-0.84, 5.14, 30.62], [-2.84, 6.32, 30.44], [3.42, 2.64, 28.98], [-1.5, 7.22, 28.62], [3.65, 4.19, 28.3], [-1.61, 5.59, 26.93], [3.54, 2.56, 26.6], [-1.37, 7.15, 26.26], [4.87, 3.47, 24.9], [-1.48, 5.52, 24.56], [3.67, 2.48, 24.22], [-0.15, 6.43, 22.85], [5.0, 3.39, 22.5], [-1.36, 5.44, 22.18], [-2.29, 5.99, 20.79], [-0.02, 6.34, 20.49], [5.14, 3.3, 20.13], [-0.13, 1.34, 30.94], [0.6, 7.68, 30.62], [5.78, 4.63, 30.44], [4.85, 5.18, 28.98], [-0.06, 1.29, 28.62], [-2.1, 2.49, 28.3], [-0.17, 8.13, 26.93], [4.98, 5.1, 26.6], [0.07, 1.22, 26.26], [-0.88, 1.78, 24.9], [-0.05, 8.06, 24.56], [5.1, 5.02, 24.22], [-5.9, 4.74, 22.86], [-0.74, 1.7, 22.51], [0.08, 7.98, 22.18], [6.34, 4.31, 20.8], [-5.76, 4.7, 20.56], [-0.63, 1.65, 20.14], [-3.01, 4.73, 30.94], [-2.27, 2.6, 30.62], [-4.28, 3.78, 30.44], [-5.21, 4.33, 28.98], [-2.94, 4.68, 28.62], [2.21, 1.65, 28.3], [-3.04, 3.05, 26.93], [-5.08, 4.25, 26.6], [-2.81, 4.6, 26.26], [-3.76, 5.17, 24.9], [-2.92, 2.97, 24.56], [-4.96, 4.18, 24.23], [-1.59, 3.88, 22.86], [-3.62, 5.08, 22.51], [-2.79, 2.89, 22.19], [-3.74, 3.45, 20.83], [-1.48, 3.79, 20.53], [-3.53, 4.99, 20.17]], "largest_force_eV_per_A": 0.053}, "run_times": ["structure search with the learned potential PET-MAD and D3 (144 atoms): 244 s on 16 vCPUs (AMD EPYC).", "r²SCAN+rVV10 relaxation of a slab in our DFT code, 5 runs (54 to 144 atoms): 40 to 165 s each on 16 vCPUs (AMD EPYC, Intel Xeon).", "r²SCAN+rVV10 single point of a slab in our DFT code, 5 runs (54 to 144 atoms): 67 to 468 s each on 16 vCPUs (AMD EPYC, Intel Xeon)."]}